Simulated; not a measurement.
{"formula": "Ba3TiTa4O15", "space_group": "P4/mbm", "property": "relaxed structure and formation energy", "method": {"name": "r²SCAN", "program": "dft", "known_error": "On oxides and halides in our tests, it missed measured formation enthalpies by 0.07 eV per atom and volumes by 1% on average. Its competing phases and elements may have used any of our builds. Put on one zero, their energies agreed within 0.13 meV per atom in nine of ten, but about one magnetic run in fifty ended in another state."}, "notes": ["A learned potential took the relaxation's first steps, and DFT finished it. No distortion of lower symmetry was looked for, except any that an order of spins or orbitals brings, so the crystal may be unstable against one.", "The values with spin–orbit coupling rest on a further run, with no atom moved. All the others leave it out.", "The hull is built from a list of measured and predicted phases of these elements, in the same method. Most of those were relaxed by a learned potential and then loosely by DFT, which in a few left the potential's cell as it was.", "In our tests the cohesive energies of 22 transition metals missed by 0.4 eV per atom on average, and a compound carries its elements' errors in proportion.", "A label such as Ba1 counts that element's sites, in the structure's order.", "The formation energy is relative to bcc Ba, ω-Ti (lower in r²SCAN than its usual form), bcc Ta and O₂ molecules.", "The relaxed crystal is itself among the listed phases, one from the Materials Project.", "The gap in r²SCAN is typically 20 to 30% too narrow, by our tests."], "caution": "Some of these results are doubtful; see the notes after them.", "values": {"formation_energy_eV_per_atom": -3.301, "energy_above_hull_meV_per_atom": 9, "cohesive_energy_eV_per_atom": 7.01, "band_gap_eV": 2.57, "gap_is_direct": false, "least_direct_gap_eV": 2.8, "density_g_per_cm3": 7.55, "volume_Å3_per_atom": 13.62, "magnetic_order": "none", "formation_energy_with_spin_orbit_eV_per_atom": -3.298, "band_gap_with_spin_orbit_eV": 2.55, "least_direct_gap_with_spin_orbit_eV": 2.79, "dimensions_of_bonding": 3, "is_polar": false, "nearest_neighbours_Å": {"Ta–O": 1.9, "Ti–O": 1.96, "Ba–O": 2.78}, "neighbours": {"Ba1": "12 O (4 at 2.78 and 8 at 2.79 Å) [BaO₁₂ cuboctahedron]", "Ba2": "15 O (7 at 2.81 to 2.92 and 8 at 3.28 to 3.47 Å)", "Ti": "6 O (4 at 1.96 and 2 at 1.98 Å) [TiO₆ octahedron, angles 86 to 94°]", "Ta": "6 O at 1.90 to 2.07 Å [TaO₆ octahedron, angles 86 to 98°]", "O1": "2 Ti at 1.98 Å (180° apart) and 2 Ba at 2.92 Å", "O2": "2 Ta at 1.99 Å (138° apart) and 2 Ba at 2.88 Å", "O3": "2 Ta at 1.98 Å (172° apart) and 3 Ba (1 at 2.78, 1 at 3.28 and 1 at 3.47 Å)", "O4": "1 Ta at 1.90 Å, 1 Ti at 1.96 Å (Ta–O–Ti 146°) and 2 Ba at 2.81 Å", "O5": "2 Ta at 2.01 and 2.07 Å (176° apart) and 4 Ba (2 at 2.79 and 2 at 3.38 Å)"}, "shortest_distances_of_other_pairs_Å": {"Ba–Ta": 3.49, "Ba–Ti": 3.52, "Ti–Ta": 3.69, "Ta–Ta": 3.73, "Ba–Ba": 3.95, "Ti–Ti": 3.95}, "lowest_mixture_of_other_formulas": [{"formula": "BaTa2O6", "space_group": "Pbam", "share_of_atoms": 0.783, "formation_energy_eV_per_atom": -3.283, "structure_is_by_analogy": true}, {"formula": "BaTiO3", "space_group": "R3m", "share_of_atoms": 0.217, "formation_energy_eV_per_atom": -3.408, "structure_is_from": "the Materials Project"}], "energy_above_that_mixture_meV_per_atom": 9}, "structure": {"cell": {"a": 12.592, "c": 3.952}, "sites": [["Ba", "2a", 0, 0, 0], ["Ba", "4g", 0.1638, 0.6638, 0], ["Ti", "2c", 0, 0.5, 0.5], ["Ta", "8j", 0.0742, 0.2166, 0.5], ["O", "2d", 0, 0.5, 0], ["O", "4h", 0.2813, 0.7813, 0.5], ["O", "8i", 0.0793, 0.2063, 0], ["O", "8j", 0.0056, 0.6554, 0.5], ["O", "8j", 0.0669, 0.8584, 0.5]], "relaxed_in": "r²SCAN", "before_relaxation": {"source": "a calculated one from the Materials Project", "space_group": "P4/mbm", "cell": {"a": 12.729, "c": 3.988}, "sites": [["Ba", "2a", 0, 0, 0], ["Ba", "4g", 0.1656, 0.6656, 0], ["Ti", "2c", 0, 0.5, 0.5], ["Ta", "8j", 0.073, 0.217, 0.5], ["O", "2d", 0, 0.5, 0], ["O", "4h", 0.2836, 0.7836, 0.5], ["O", "8i", 0.0777, 0.2066, 0], ["O", "8j", 0.0065, 0.6553, 0.5], ["O", "8j", 0.0679, 0.8583, 0.5]]}}, "notes_on_the_results": {"notes": ["Through its 12 O, Ba1 shares faces with 6 Ba and 8 Ta, and corners with 8 Ba. Through its 15 O, Ba2 shares faces with 4 Ba, 2 Ti and 8 Ta, and corners with 9 Ba. Through its 6 O, Ti shares faces with 4 Ba, and corners with 2 Ti (Ti–O–Ti 180°) and 4 Ta. Through its 6 O, Ta shares faces with 6 Ba, and corners with 1 Ti and 5 Ta (Ta–O–Ta 138 to 176°).", "Another structure of this formula, one from the Materials Project in space group Pc, lies 3 meV per atom below the crystal, which counts as a tie, and has nearly the same volume.", "No moments survive from a start with parallel spins.", "The band gap is indirect, from Z to a point near k = (0.28, 0.22, 0). The least direct gap lies at a point near k = (0.23, 0.22, 0). Here k is in the reciprocal axes of the conventional cell."]}, "run_times": {"relaxation_and_ground_state": ["The learned potential PET-MAD, first guess at the structure, which DFT may not use (46 atoms): 13 s on 4 vCPUs (AMD EPYC).", "r²SCAN single point, 2 runs (46 atoms): 17 s (12 k-points) and 54 s (16 k-points, spin-polarised) on 4 vCPUs (Intel Xeon).", "r²SCAN single point (46 atoms, 90 k-points): 19 s on 16 vCPUs (Intel Xeon).", "r²SCAN relaxation (46 atoms, 16 k-points, 6 steps): 14 s on 16 vCPUs (Intel Xeon).", "r²SCAN single point with band energies, 4 runs (46 atoms, 16 k-points): from 12 s (bands at 6 k-points) to 33 s (bands at 24 k-points) on 16 vCPUs (Intel Xeon), summing to 1.7 min.", "r²SCAN+SOC single point with band energies (46 atoms, 12 k-points, bands at 11 k-points): 24 s on 16 vCPUs (AMD EPYC).", "Together these used 47 vCPU-minutes."]}}